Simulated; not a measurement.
{"material": "amorphous SiO₂/largely crystalline HfO₂ with an oxide layer of 75% Y and 25% Ta", "family": "dipole layers between amorphous silica and largely crystalline hafnia", "design": {"dopant": "Y", "codopant": "Ta", "share": 25}, "added_cations_1e14_per_cm2": {"Ta": 1.81, "Y": 5.44}, "method": "Learned potentials made this structure. NEP89 quenched the two films, and PET-MAD relaxed them, and then, with every mass set to 25 u, melted the middle of the stack at 5000 K, held it at 3200 K for 4.5 ps, cooled it to 1400 K in 9 ps and then to 100 K, and relaxed it. r²SCAN at 500 eV (PAW, Γ point, dipole correction) then relaxed it for up to 12 steps, towards 0.12 eV/Å. Atoms tagged 0 stayed where the potentials put them, and those tagged 2 moved as one body. The undoped stacks' and crystalline oxides' values were calculated beforehand in the DFT code, with the same PAW files. A threshold shift is the vacuum step of a blank, which is the same stack with a layer of HfO₂, less this stack's.", "check_against_measurements": "This method missed its check: for six elements, differences between mean shifts were 0.32 V off, where 0.25 was allowed and predicting no change gives 0.44. That supports a large change's direction, and not its size. The other quantities are unchecked. Measured with Y alone, in other stacks: −0.14 V for 0.1 nm of its oxide, and −0.22 V for 0.7 nm (Zheng et al., IEEE Transactions on Electron Devices, 2022).", "limits": "There is no silicon channel, gate metal or fixed charge, and the layer was put at the interface by hand. The potentials have no explicit long-range electrostatics. PET-MAD's energies favour large dipoles more than r²SCAN's do, so it probably exaggerates differences between layers. The slab's free faces can set its gap. The melt's height is fixed by an assumed volume for each oxide, which the added thickness mostly repeats.", "note": "This is one small glass. Its step scatters from glass to glass by 0.6 to 1.2 V, depending on the layer, so only the mean of many is a prediction. A state's shares are as the DFT code divides it among the atoms, and another division would give other shares.", "zero_of_the_shifts": "The blank only adds HfO₂ to HfO₂, which should shift nothing, yet its vacuum step lies 0.26 ± 0.05 V from that of the stack with no layer, for an unknown cause. So the zero of these shifts is unsure by about that much, and those from the blank were mostly more negative than the measured ones. This layer's mean shift is negative from the blank and positive from the stack with no layer, so the calculation doesn't show which way it moves a threshold.", "threshold_shift_of_all_cells_V": {"mean": -0.205, "standard_error": 0.072, "cells": 128, "mean_from_the_stack_with_no_layer": 0.06}, "r2SCAN": {"vacuum_step_hafnia_less_silica_eV": -1.652, "slab_gap_eV": 3.706, "highest_filled_state_shares": {"O": 0.94, "Si": 0.0, "Hf": 0.05, "Ta": 0.0, "Y": 0.0}, "lowest_empty_state_shares": {"O": 0.44, "Si": 0.0, "Hf": 0.55, "Ta": 0.01, "Y": 0.0}, "threshold_shift_V": -0.023, "largest_force_left_eV_per_angstrom": 1.194, "dopants": {"Ta": {"effective_coordination_number": 5.02, "oxygen_bond_angstrom": 1.943, "share_of_its_oxygens_on_Si": 0.18, "share_of_its_oxygens_on_Hf": 0.45}, "Y": {"effective_coordination_number": 4.79, "oxygen_bond_angstrom": 2.232, "share_of_its_oxygens_on_Si": 0.54, "share_of_its_oxygens_on_Hf": 0.33}}, "Si_O_Si_bridges": 41, "oxygens_on_one_Si": 14, "O_O_bonds": 0}, "structure_from_the_learned_potentials": {"cell_angstrom": [10.5, 10.5, 30.0], "elements": "O O O Si O O O Si Si Si O O O O Si O O O O O O O O O O Si Si O O O Si Si O Si O O Si O O O Si Si Si O Si O O Si O O O O O O O O Si O Si O O Si Si O Si O Si Si O Si O O O Hf O O Hf O O Hf O O O Hf O O Hf Hf Hf O O Hf Hf O O O Hf Hf O O O O O O O Hf O Hf Hf Hf O O O O O O O Hf O O Hf O O Hf O Hf O O O Hf Hf O Hf O O O O O O O O Hf Hf O O Ta O O O O Y O Y Ta O Y Y O Y O O O O O Y O", "tags": "1001110110101101100000101001101011100010000010100111001000101100001101112212211111121222211122112122221221111212122211112211211111112121122221211111111111111111111111", "positions_angstrom": [[8.482, 8.528, 11.597], [8.244, 7.063, 5.488], [1.873, 1.411, 7.307], [0.483, 6.024, 13.853], [1.433, 5.501, 15.072], [2.466, 6.312, 10.503], [1.326, 9.439, 7.576], [6.916, 6.106, 11.278], [0.158, 3.113, 9.715], [7.905, 9.722, 8.783], [10.47, 4.671, 13.127], [9.821, 8.393, 6.766], [6.138, 7.502, 11.278], [2.87, 3.097, 13.499], [4.308, 3.884, 6.696], [6.664, 9.289, 18.213], [3.928, 3.367, 11.135], [9.495, 9.501, 9.113], [7.973, 9.884, 5.573], [5.726, 4.216, 5.973], [7.394, 2.097, 5.84], [3.8, 10.243, 7.801], [10.321, 2.289, 13.973], [7.485, 3.846, 7.89], [7.377, 5.726, 9.778], [7.238, 3.66, 6.277], [0.405, 1.994, 7.056], [1.777, 3.431, 9.585], [8.125, 5.918, 12.419], [1.698, 5.361, 8.043], [6.145, 8.873, 16.71], [2.68, 9.256, 8.424], [3.622, 6.076, 12.966], [2.523, 9.975, 11.53], [10.483, 2.622, 11.28], [7.784, 0.582, 7.902], [1.443, 4.853, 6.512], [3.001, 4.612, 6.002], [1.078, 10.107, 12.166], [8.394, 4.509, 5.498], [8.338, 4.94, 8.747], [3.43, 1.327, 7.697], [1.965, 6.646, 8.982], [0.536, 7.417, 9.039], [6.948, 8.948, 11.431], [4.382, 4.26, 8.3], [9.565, 4.32, 9.649], [0.031, 8.687, 8.169], [7.431, 8.528, 7.745], [2.424, 9.816, 9.918], [5.326, 10.042, 15.87], [6.34, 9.823, 12.608], [0.649, 3.451, 6.42], [0.347, 5.81, 5.709], [6.893, 9.774, 10.018], [4.195, 2.248, 6.609], [9.213, 5.822, 6.024], [9.158, 5.789, 7.651], [7.395, 4.567, 13.039], [9.852, 1.128, 6.176], [5.379, 7.479, 16.945], [3.846, 2.296, 12.42], [8.248, 0.815, 6.349], [3.086, 7.684, 8.364], [8.273, 8.459, 6.329], [10.147, 2.132, 8.452], [2.726, 6.967, 12.009], [3.458, 3.403, 9.57], [3.798, 1.894, 9.169], [9.922, 3.177, 12.697], [3.407, 0.786, 11.991], [3.18, 8.526, 11.976], [9.118, 1.03, 22.236], [5.194, 9.866, 22.937], [6.637, 2.785, 20.473], [3.92, 2.724, 24.135], [5.393, 6.187, 22.624], [10.119, 2.735, 16.663], [9.484, 7.896, 21.931], [2.218, 4.162, 20.349], [1.859, 6.244, 20.849], [9.521, 5.73, 20.498], [3.25, 2.408, 19.995], [2.813, 7.749, 23.881], [8.26, 9.629, 20.34], [1.026, 4.4, 22.442], [5.287, 2.654, 22.594], [7.747, 0.987, 23.772], [0.356, 6.396, 22.424], [8.662, 1.23, 19.0], [8.672, 3.962, 18.727], [6.842, 0.792, 19.993], [2.573, 4.403, 23.744], [3.374, 9.704, 24.33], [8.851, 3.78, 21.962], [7.158, 6.727, 21.563], [10.455, 2.598, 22.701], [2.152, 0.676, 19.853], [5.993, 8.135, 23.426], [6.842, 5.974, 24.122], [3.78, 4.307, 22.099], [6.308, 4.372, 22.217], [3.414, 2.426, 16.344], [8.707, 9.508, 23.735], [1.119, 8.344, 22.972], [9.814, 5.825, 18.563], [0.678, 0.834, 18.402], [9.147, 7.719, 16.299], [7.66, 4.603, 20.444], [7.968, 7.608, 23.296], [1.18, 0.826, 15.474], [9.116, 2.657, 24.254], [9.672, 9.822, 16.699], [1.442, 2.733, 24.306], [1.544, 6.158, 24.185], [1.097, 0.741, 22.766], [0.447, 9.819, 20.321], [6.946, 8.048, 19.861], [6.08, 4.85, 12.048], [5.019, 6.944, 19.995], [10.205, 9.837, 22.173], [3.847, 7.777, 22.223], [9.038, 7.867, 18.482], [4.323, 2.589, 18.166], [6.131, 0.044, 24.512], [5.043, 5.847, 18.07], [2.982, 9.508, 20.368], [0.763, 2.493, 20.593], [6.988, 5.982, 19.023], [3.184, 7.638, 20.217], [10.22, 2.582, 18.706], [3.777, 5.512, 16.17], [7.88, 4.3, 23.62], [2.547, 8.413, 15.705], [6.41, 0.925, 22.208], [3.062, 7.088, 18.234], [0.864, 4.399, 18.756], [6.641, 2.739, 24.102], [9.272, 6.033, 23.632], [3.797, 0.927, 22.258], [3.998, 6.015, 24.143], [9.607, 9.902, 18.827], [2.673, 1.123, 23.905], [3.726, 4.569, 19.018], [7.94, 1.709, 15.637], [9.724, 0.892, 15.46], [8.285, 3.261, 12.675], [1.18, 6.99, 12.713], [8.736, 5.792, 16.75], [9.949, 7.151, 14.475], [4.515, 4.616, 14.178], [9.02, 10.351, 14.09], [6.548, 0.602, 14.205], [2.347, 6.8, 16.487], [6.85, 4.532, 14.554], [10.067, 8.849, 12.822], [1.572, 3.053, 15.284], [3.275, 0.599, 18.225], [7.762, 3.768, 16.552], [5.837, 9.454, 20.87], [5.759, 4.017, 17.41], [7.436, 8.51, 15.768], [5.224, 2.256, 13.319], [5.789, 1.353, 18.46], [3.101, 0.065, 16.227], [0.566, 6.927, 17.228]]}, "structure_after_r2SCAN": {"cell_angstrom": [10.5, 10.5, 30.0], "elements": "O O O Si O O O Si Si Si O O O O Si O O O O O O O O O O Si Si O O O Si Si O Si O O Si O O O Si Si Si O Si O O Si O O O O O O O O Si O Si O O Si Si O Si O Si Si O Si O O O Hf O O Hf O O Hf O O O Hf O O Hf Hf Hf O O Hf Hf O O O Hf Hf O O O O O O O Hf O Hf Hf Hf O O O O O O O Hf O O Hf O O Hf O Hf O O O Hf Hf O Hf O O O O O O O O Hf Hf O O Ta O O O O Y O Y Ta O Y Y O Y O O O O O Y O", "tags": "1001110110101101100000101001101011100010000010100111001000101100001101112212211111121222211122112122221221111212122211112211211111112121122221211111111111111111111111", "positions_angstrom": [[8.36, 8.445, 11.485], [8.244, 7.063, 5.488], [1.873, 1.411, 7.307], [0.484, 5.961, 13.687], [1.477, 5.451, 14.886], [2.515, 6.266, 10.461], [1.326, 9.439, 7.576], [6.85, 6.1, 11.205], [0.165, 3.122, 9.677], [7.905, 9.722, 8.783], [10.431, 4.595, 13.026], [9.821, 8.393, 6.766], [6.024, 7.467, 11.216], [2.756, 3.062, 13.354], [4.308, 3.884, 6.696], [7.136, 9.625, 17.944], [3.918, 3.358, 11.097], [9.495, 9.501, 9.113], [7.973, 9.884, 5.573], [5.726, 4.216, 5.973], [7.394, 2.097, 5.84], [3.8, 10.243, 7.801], [10.214, 2.198, 13.817], [7.485, 3.846, 7.89], [7.37, 5.77, 9.717], [7.238, 3.66, 6.277], [0.405, 1.994, 7.056], [1.778, 3.443, 9.556], [8.055, 5.899, 12.349], [1.698, 5.361, 8.043], [6.258, 9.001, 16.654], [2.68, 9.256, 8.424], [3.623, 6.035, 12.93], [2.506, 9.924, 11.512], [10.47, 2.553, 11.196], [7.784, 0.582, 7.902], [1.443, 4.853, 6.512], [3.001, 4.612, 6.002], [1.056, 10.02, 12.138], [8.394, 4.509, 5.498], [8.338, 4.94, 8.747], [3.43, 1.327, 7.697], [1.965, 6.646, 8.982], [0.536, 7.417, 9.039], [6.833, 8.908, 11.342], [4.382, 4.26, 8.3], [9.567, 4.329, 9.65], [0.031, 8.687, 8.169], [7.431, 8.528, 7.745], [2.402, 9.813, 9.906], [5.361, 10.014, 15.725], [6.245, 9.802, 12.504], [0.649, 3.451, 6.42], [0.347, 5.81, 5.709], [6.822, 9.772, 9.958], [4.195, 2.248, 6.609], [9.213, 5.822, 6.024], [9.158, 5.789, 7.651], [7.322, 4.525, 12.891], [9.852, 1.128, 6.176], [5.52, 7.809, 17.586], [3.772, 2.267, 12.338], [8.248, 0.815, 6.349], [3.086, 7.684, 8.364], [8.273, 8.459, 6.329], [10.147, 2.132, 8.452], [2.755, 6.923, 11.959], [3.456, 3.41, 9.539], [3.798, 1.894, 9.169], [9.848, 3.117, 12.568], [3.386, 0.73, 11.972], [3.189, 8.489, 11.947], [8.942, 0.932, 21.904], [5.018, 9.768, 22.604], [6.442, 2.702, 20.121], [3.744, 2.626, 23.802], [5.218, 6.089, 22.292], [10.027, 2.65, 16.421], [9.335, 7.782, 21.632], [2.104, 4.05, 20.076], [1.682, 6.153, 20.491], [9.422, 5.607, 20.239], [3.112, 2.296, 19.71], [2.638, 7.651, 23.548], [8.166, 9.494, 20.182], [0.85, 4.302, 22.109], [5.112, 2.556, 22.262], [7.572, 0.889, 23.44], [0.18, 6.298, 22.092], [8.562, 1.192, 18.83], [8.593, 3.875, 18.484], [6.734, 0.688, 19.68], [2.398, 4.304, 23.411], [3.199, 9.606, 23.997], [8.673, 3.663, 21.638], [7.024, 6.658, 21.222], [10.279, 2.5, 22.369], [2.005, 0.56, 19.522], [5.817, 8.037, 23.093], [6.666, 5.876, 23.789], [3.604, 4.209, 21.766], [6.132, 4.274, 21.885], [3.354, 2.508, 16.065], [8.532, 9.41, 23.402], [0.943, 8.246, 22.639], [9.794, 5.718, 18.334], [0.494, 0.709, 18.103], [9.057, 7.578, 16.097], [7.498, 4.497, 20.142], [7.793, 7.51, 22.963], [1.118, 0.761, 15.282], [8.94, 2.559, 23.921], [9.584, 9.664, 16.425], [1.267, 2.634, 23.974], [1.368, 6.06, 23.853], [0.922, 0.643, 22.433], [0.315, 9.708, 20.009], [6.799, 7.937, 19.505], [6.027, 4.805, 11.899], [4.846, 6.639, 19.912], [10.029, 9.739, 21.84], [3.671, 7.679, 21.89], [8.936, 7.718, 18.236], [4.221, 2.519, 17.924], [5.955, -0.054, 24.179], [4.932, 5.75, 17.893], [2.901, 9.411, 19.933], [0.64, 2.391, 20.303], [6.868, 5.85, 18.73], [3.054, 7.522, 19.938], [10.11, 2.472, 18.46], [3.945, 5.749, 15.959], [7.704, 4.202, 23.287], [2.499, 8.439, 15.498], [6.235, 0.827, 21.875], [3.021, 7.009, 17.979], [0.804, 4.27, 18.44], [6.465, 2.641, 23.77], [9.096, 5.935, 23.299], [3.621, 0.829, 21.926], [3.823, 5.917, 23.811], [9.397, 9.808, 18.563], [2.497, 1.025, 23.572], [3.597, 4.469, 18.724], [7.88, 1.603, 15.495], [9.666, 0.794, 15.292], [8.221, 3.234, 12.502], [1.162, 6.925, 12.551], [8.746, 5.641, 16.504], [9.932, 7.067, 14.288], [4.457, 4.509, 14.127], [8.933, 10.306, 13.88], [6.506, 0.611, 14.047], [2.3, 6.815, 16.244], [6.781, 4.451, 14.402], [9.988, 8.782, 12.668], [1.433, 2.991, 15.109], [3.075, 0.601, 17.848], [7.676, 3.674, 16.369], [5.667, 9.328, 20.449], [5.645, 3.934, 17.153], [7.285, 8.256, 15.603], [5.139, 2.252, 13.258], [5.617, 1.205, 18.17], [3.116, 0.076, 15.859], [0.531, 6.898, 17.009]]}, "run_times": ["melt and quench of 2 cells with the learned potential PET-MAD, 64 runs (166 atoms): 3,038 to 5,411 s each on 4 vCPUs (AMD EPYC).", "r²SCAN relaxation, 128 runs (166 atoms): 117 to 782 s each on 16 vCPUs (AMD EPYC, Intel Xeon).", "HSE06 single point, 4 runs (166 atoms): 373 to 841 s each on 16 vCPUs (AMD EPYC, Intel Xeon)."]}